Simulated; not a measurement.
{"formula": "Ca2Rh4GeAs3", "space_group": "P-4m2", "property": "plasma frequency and Fermi velocity", "method": {"name": "r²SCAN", "program": "The DFT code and BoltzTraP2 26.3.1", "known_error": "In our tests on 28 metals, its plasma frequencies missed the measured ones by 13% in the median and were mostly too high, most of all in the magnets Fe and FeSn, at 1.7 and 2.6 times the measured."}, "notes": ["BoltzTraP2 interpolated the bands from 288 irreducible k-points. The sums over the Fermi surface are at 300 K, without spin–orbit coupling. The plasma frequency is Drude's, unscreened. All electrons are taken to have one mean free path λ, which isn't calculated. Correlations that make electrons heavier are left out."], "structure": {"cell": {"a": 4.171, "c": 10.195}, "sites": [["Ca", "2g", 0, 0.5, 0.2539], ["Rh", "1a", 0, 0, 0], ["Rh", "1b", 0.5, 0.5, 0], ["Rh", "2g", 0, 0.5, 0.6272], ["Ge", "1c", 0.5, 0.5, 0.5], ["As", "1d", 0, 0, 0.5], ["As", "2g", 0, 0.5, 0.8649]], "relaxed_in": "r²SCAN", "starting_structure": "a calculated one from the Alexandria database"}, "values": {"plasma_frequency_eV": 3.7, "rms_fermi_velocity_1e5_m_per_s": 5.02, "resistivity_times_mean_free_path_1e-16_ohm_m2": 18.9, "lowest_plasma_frequency_eV": 2.09, "highest_plasma_frequency_eV": 4.29, "resistivity_times_mean_free_path_along_best_axis_1e-16_ohm_m2": 14.0, "resistivity_times_mean_free_path_along_worst_axis_1e-16_ohm_m2": 62.0}, "ground_state": {"method": "r²SCAN", "program": "dft", "energy_above_hull_meV_per_atom": 46, "magnetic_order": "none"}, "notes_on_the_results": {"notes": ["The plasma frequency is 4.29 eV in the ab plane and 2.09 along c, with a root mean square of 3.70. On their own k-mesh, these sums have 0.37 states per eV and atom at the Fermi level.", "The resistivity times λ is 14.0 × 10⁻¹⁶ Ω m² in the ab plane and 62.0 along c, with a harmonic mean of 18.9."]}, "run_times": {"this_property": ["r²SCAN single point with band energies (10 atoms, 256 k-points, bands at 50 k-points): 31 s on 4 vCPUs (AMD EPYC).", "r²SCAN single point with band energies, 4 runs (10 atoms, 256 k-points): from 13 s (bands at 126 k-points) to 30 s (bands at 320 k-points) on 16 vCPUs (AMD EPYC), summing to 97 s.", "BoltzTraP2, band interpolation and Boltzmann transport, 3 runs (10 atoms, 8 bands): from 3 s (50 irreducible k-points) to 5 s (288 irreducible k-points) on 4 vCPUs (AMD EPYC), summing to 11 s.", "Together these used 29 vCPU-minutes."]}}